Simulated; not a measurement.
{"fragment": "CHCO", "formula": "C2HO", "covered_by": "O*, 12 in the cell, or 11.8 a nm²", "face": "Ru(0001)", "about": "Part of a network of reactions for the thermal atomic layer deposition of Ru on itself. The slab was cut from the crystal at rev-vdW-DF2's lattice (a = 2.711, c = 4.276 Å), and is 6.4 Å thick, with its lowest 50% of atoms held. In rev-vdW-DF2's tests of this slab with Cl, CO and an adatom, a finer k-mesh than the energies' moved an energy of adsorption by up to 0.01 eV (0.5%), a wider cell (where the site was the same) by 0.01 eV (0.6%), and more held layers by 0.07 eV (3.3%), where the percentages are of those energies' mean size.", "method": "Plane-wave PAW DFT in our DFT code. rev-vdW-DF2 made the structures and vibrations, from starts that learned potentials proposed, and r²SCAN+rVV10, optB88-vdW and RPBE are single points on those structures. optB88-vdW is close kin to rev-vdW-DF2, so their agreement shows little. RPBE has no dispersion, so it binds large fragments too weakly, to the slab and to each other. A star marks what is adsorbed. Energies are electronic, with no zero-point energy unless they say so. PET-MAD ran with D3 dispersion. The slab is Ru64, with its lowest 32 atoms held, in a cell of 1.02 nm² by 22.5 Å, with a dipole correction. Its k-mesh is 2×2 shifted for structures and 3×3 shifted for energies, which are extrapolated from a Gaussian smearing of 0.2 eV. Each energy had a search for lower electronic states. rev-vdW-DF2's also tested for a magnet, and the other methods have spin only where it found one. In a bond or a structure the slab's atoms are marked (s) and the layer's (l), and z is from the slab's highest atom under the layer alone. Atoms count as bonded within 1.22 times the sum of their covalent radii plus 0.1 Å, and hollows of different stacking aren't told apart. Wavenumbers are with the slab held still, so by the reduced mass the stretch of a bond to one of its atoms is too low, by up to about half where that atom is much the lighter. The layer is held still too, so the stretch of a heavy atom's bond to one of its light atoms can be several times too low. The layer's copies are spectators, and whatever the equation names is added to them. Every structure has that same count, which stay whole on the slab but are arranged anew, and its energy is taken against the layer alone, as its own search arranged it, which needn't be the lowest way. What is added can squeeze the spectators into the rest of a small cell, which can cost more than on a wide face at this coverage. Only a metal atom that is added, bare or in a complex, may bond to spectators, and not if one of its ligands is their like. Any other bond to one counts as another species, and so as another step. Whether such a layer would form, or last at a process's temperature, isn't tested here.", "the_layer_alone_in_rev-vdW-DF2": {"copies_by_their_bonds": {"O to 3 Ru": 12}}, "known_errors": ["Against 9 binding energies of H, O and small molecules on Ru, Rh and Ir, derived from measurements, the mean absolute error was 0.33 eV (29% of the mean size) in rev-vdW-DF2, 0.49 (43%) in r²SCAN+rVV10, 0.33 (29%) in optB88-vdW and 0.29 (25%) in RPBE. In rev-vdW-DF2, all of them were too strong. RPBE's error is mostly that of NH₃ and two alkanes, which it binds too weakly or not at all. In rev-vdW-DF2, 7 differences between them of over 0.2 eV (0.61 on average) were 25% off, and 100% had the right sign. So rev-vdW-DF2 missed our pass mark (0.2 eV and 25%, with differences under 50% off and 85% right in sign). Trends between faces are barely tested. No measured case had a halogen, a precursor or a large ligand, or was on Mo or a compound.", "That check is of clean faces. Among spectators only two values were checked, water's binding among O on Ru and CO's barrier to burning among O on Rh (with 0.44 of a layer, against the measured 0.5), and the mean absolute error was 0.18 eV (20% of the mean size) in rev-vdW-DF2, 0.33 (37%) in r²SCAN+rVV10, 0.18 (21%) in optB88-vdW and 0.27 (30%) in RPBE. These are too few for a pass.", "A lower arrangement may exist. A fragment that is no step's reactant has seldom had such a start.", "Of 161 random states and tops on covered faces, a search twice as long from another seed found one lower by over 0.1 eV for 29 (18%), by 1.12 eV at most, and only a higher one for 25. It found one for 1 of the 2 that had none.", "In 14 random cases with no spin in the narrower cells, VASP's r²SCAN+rVV10 gave the saddles' heights over their two ends within 0.008 eV of this program's on average (1.0% of their mean size), and 0.04 eV at worst."], "search": "The learned potential PET-MAD relaxed 56 starts, and then 32 changes to the lowest. Some were set aside, as it bonded to a spectator (1 start). Another learned potential relaxed the lowest again. DFT relaxed 5 of the proposed structures.", "reaction": "2 CH4(g) + H2O(g) → CHCO* + 4.5 H2(g)", "its_energy_eV": {"covered": {"rev-vdW-DF2": 3.46, "r²SCAN+rVV10": 3.72, "optB88-vdW": 3.4, "RPBE": 4.37, "range": "0.97 eV, 26% of their mean size (0.32 eV without RPBE)", "signs": "agree"}, "clean": {"rev-vdW-DF2": 2.04, "r²SCAN+rVV10": 2.25, "optB88-vdW": 2.13, "RPBE": 3.04}}, "rise_from_the_clean_face_eV": {"rev-vdW-DF2": 1.42, "r²SCAN+rVV10": 1.47, "optB88-vdW": 1.27, "RPBE": 1.33, "range": "0.20 eV, 15% of their mean size (0.20 eV without RPBE)", "signs": "agree"}, "in_rev-vdW-DF2": {"bonded": "C to 2 Ru", "bonded_on_the_clean_face": "C to 3 Ru (×2); O to 1 Ru", "bonds_to_the_slab_Å": {"C1–Ru(s)": [2.12, 2.12]}, "own_bonds_Å": {"C1–H2": 1.1, "C1–C3": 1.35, "C3–O4": 1.15}, "bader_charge_e": -0.06, "bader_charges_e": {"C1": -0.11, "H2": 0.13, "C3": 0.94, "O4": -1.02}, "work_function_eV": {"the_layer_alone": 6.48, "with_it": 5.96}, "wavenumbers_cm-1": "32 107 148 328 348 560 579 689 1056 1135 2103 2958", "to_the_nearest_spectators_Å": ["H2–O(l) 2.76", "H2–O(l) 2.78", "C1–O(l) 2.82"], "structure_Å": "C1 0.00 0.00 1.73; H2 0.00 0.94 2.31; C3 0.02 -1.08 2.55; O4 0.03 -1.93 3.33; Ru(s) -1.27 -0.03 0.03; Ru(s) 1.26 -0.02 0.03; O(l) -1.33 3.11 1.23; O(l) 1.37 3.10 1.20; O(l) -2.66 0.77 1.19"}, "doubts": ["Some of these results are doubtful; see the notes after them."], "notes_on_the_results": {"doubts": ["In rev-vdW-DF2 1 of 5 starts of CHCO* didn't stay as they were. The lowest of those became CH* + CO*, 0.45 eV below the given state, which may be short-lived."]}, "run_times": ["a search for a fragment's layers with the learned potential PET-MAD (82 atoms): 707 s on 16 vCPUs (AMD EPYC).", "anneals by molecular dynamics, and relaxations with a learned potential, and not DFT (76 atoms): 113 s on one shared H100.", "relaxations with a learned potential, and not DFT, 2 runs (76 to 80 atoms): 1 to 2 s each on one shared H100.", "rev-vdW-DF2 relaxation of a slab in our DFT code, 9 runs (76 to 80 atoms): 34 to 368 s each on 16 vCPUs (AMD EPYC, Intel Xeon).", "rev-vdW-DF2 single point on a slab in our DFT code, with a search for lower electronic states, 4 runs (76 to 80 atoms): 17 to 359 s each on 16 vCPUs (AMD EPYC, Intel Xeon).", "a search for a fragment's poses with the learned potential PET-MAD (68 atoms): 109 s on 16 vCPUs (AMD EPYC).", "a search for a fragment's poses among spectators with the learned potential PET-MAD (80 atoms): 194 s on 16 vCPUs (Intel Xeon).", "r²SCAN+rVV10 single point on a slab in our DFT code, with a search for lower electronic states, 2 runs (76 to 80 atoms): 132 to 275 s each on 16 vCPUs (AMD EPYC).", "optB88-vdW single point on a slab in our DFT code, with a search for lower electronic states, 2 runs (76 to 80 atoms): 44 to 94 s each on 16 vCPUs (AMD EPYC, Intel Xeon).", "RPBE single point on a slab in our DFT code, with a search for lower electronic states, 2 runs (76 to 80 atoms): 33 to 82 s each on 16 vCPUs (AMD EPYC, Intel Xeon).", "rev-vdW-DF2 force constants of an adsorbate by finite differences in our DFT code (80 atoms): 1,179 s on 16 vCPUs (Intel Xeon)."]}